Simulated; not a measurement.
{"formula": "YNi2B2C", "space_group": "I4/mmm", "property": "relaxed structure and ground state", "method": {"name": "PBE", "program": "dft", "in_general": "The crystal is relaxed with density functional theory in a plane-wave PAW code, using PBE, a GGA functional, with spin. DFT starts from a learned potential's guess (PET-MAD or PET-OMat) where that lies near the starting structure, and from the starting structure too where the guess goes far. A few collinear magnetic orders are tried wherever a moment survives, and the relaxation keeps the starting symmetry unless such an order lowers it. All this is at 0 K, for perfectly ordered crystals, without zero-point energy, spin–orbit coupling, a Hubbard U or long-range dispersion forces."}, "structure": {"cell": {"a": 3.541, "c": 10.426}, "sites": [["Y", "2a", 0, 0, 0], ["Ni", "4d", 0, 0.5, 0.25], ["B", "4e", 0, 0, 0.3566], ["C", "2b", 0, 0, 0.5]], "relaxed_in": "PBE", "starting_structure": "a calculated one from the Materials Project", "before_relaxation": {"space_group": "I4/mmm", "cell": {"a": 3.549, "c": 10.373}, "sites": [["Y", "2a", 0, 0, 0], ["Ni", "4d", 0, 0.5, 0.25], ["B", "4e", 0, 0, 0.3561], ["C", "2b", 0, 0, 0.5]]}}, "values": {"volume_Å3_per_atom": 10.9, "density_g_per_cm3": 6.09, "formation_energy_eV_per_atom": -0.52, "band_gap_eV": 0.0, "magnetic_order": "none"}, "notes_on_the_results": {"notes": ["Relaxed YNi₂B₂C: space group I4/mmm, 6 atoms in the primitive cell, 10.90 Å³ per atom, 6.09 g/cm³", "Neighbours: Y has 4 C at 2.50 Å, 8 B at 2.92 Å, 8 Ni at 3.15 Å and 4 Y at 3.54 Å. Ni has 4 B at 2.09 Å, 4 Ni at 2.50 Å and 4 Y at 3.15 Å [NiB₄ tetrahedron, angles 106 to 116°]. B has 1 C at 1.50 Å and 4 Ni at 2.09 Å. C has 2 B at 1.50 Å (180° apart) and 4 Y at 2.50 Å.", "Formation energy: −0.520 eV per atom, from hcp Y (space group P6_3/mmc), ferromagnetic fcc Ni (space group Fm-3m), α-rhombohedral B (space group R-3m) and graphite (space group P6_3/mmc).", "Magnetism: no moments. No lower state came from starting with parallel or opposed spins.", "Band gap (PBE): none, so it is a metal. The density of states at the Fermi level, averaged over about 0.1 eV, is 0.57 per eV per atom."]}, "run_times": {"this_calculation": ["PBE single point, 11 runs: from 2 s (6 atoms, 512 k-points, light settings) to 17 s (12 atoms, 256 k-points, spin-polarised, light settings) on 4 vCPUs, summing to 71 s.", "PBE relaxation (6 atoms, 576 k-points, 5 steps): 8 s on 4 vCPUs (AMD EPYC).", "PBE single point with band energies (6 atoms, 800 k-points, bands at 284 k-points): 8 s on 4 vCPUs (Intel Xeon).", "Together these used 5.8 vCPU-minutes."]}}